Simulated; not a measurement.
{"fragment": "CH3OH", "formula": "CH4O", "covered_by": "tmm*, 3 in the cell, or 2.2 a nm²", "abbreviations": {"tmm": "trimethylenemethane, C4H6"}, "face": "Ru(10-15)", "about": "Part of a network of reactions for the thermal atomic layer deposition of Ru on itself. The slab was cut from the crystal at rev-vdW-DF2's lattice (a = 2.711, c = 4.276 Å), and is 7.2 Å thick, with its lowest 50% of atoms held. It has narrow (0001) terraces, between steps of both close-packed sorts. In rev-vdW-DF2's tests of this slab with Cl, CO and an adatom, a finer k-mesh than the energies' moved an energy of adsorption by up to 0.01 eV (0.6%), a wider cell (where the site was the same) by 0.01 eV (0.6%), and more held layers by 0.13 eV (7.0%), where the percentages are of those energies' mean size.", "method": "Plane-wave PAW DFT in our DFT code. rev-vdW-DF2 made the structures and vibrations, from starts that learned potentials proposed, and r²SCAN+rVV10, optB88-vdW and RPBE are single points on those structures. optB88-vdW is close kin to rev-vdW-DF2, so their agreement shows little. RPBE has no dispersion, so it binds large fragments too weakly, to the slab and to each other. A star marks what is adsorbed. Energies are electronic, with no zero-point energy unless they say so. PET-MAD ran with D3 dispersion. The slab is Ru80, with its lowest 40 atoms held, in a cell of 1.35 nm² by 25 Å, with a dipole correction. Its k-mesh is 2×2 shifted for structures and 3×3 for energies, which are extrapolated from a Gaussian smearing of 0.2 eV. Each energy had a search for lower electronic states. rev-vdW-DF2's also tested for a magnet, and the other methods have spin only where it found one. In a bond or a structure the slab's atoms are marked (s) and the layer's (l), and z is from the slab's highest atom under the layer alone. Atoms count as bonded within 1.22 times the sum of their covalent radii plus 0.1 Å, and hollows of different stacking aren't told apart. Wavenumbers are with the slab held still, so by the reduced mass the stretch of a bond to one of its atoms is too low, by up to about half where that atom is much the lighter. The layer is held still too, so the stretch of a heavy atom's bond to one of its light atoms can be several times too low. The layer's copies are spectators, and whatever the equation names is added to them. Every structure has that same count, which stay whole on the slab but are arranged anew, and its energy is taken against the layer alone, as its own search arranged it, which needn't be the lowest way. What is added can squeeze the spectators into the rest of a small cell, which can cost more than on a wide face at this coverage. Only a metal atom that is added, bare or in a complex, may bond to spectators, and not if one of its ligands is their like. Any other bond to one counts as another species, and so as another step. Whether such a layer would form, or last at a process's temperature, isn't tested here.", "the_layer_alone_in_rev-vdW-DF2": {"copies_by_their_bonds": {"C to 1 Ru (×4)": 2, "C to 1 Ru (×3)": 1}}, "known_errors": ["Against 9 binding energies of H, O and small molecules on Ru, Rh and Ir, derived from measurements, the mean absolute error was 0.33 eV (29% of the mean size) in rev-vdW-DF2, 0.49 (43%) in r²SCAN+rVV10, 0.33 (29%) in optB88-vdW and 0.29 (25%) in RPBE. In rev-vdW-DF2, all of them were too strong. RPBE's error is mostly that of NH₃ and two alkanes, which it binds too weakly or not at all. In rev-vdW-DF2, 7 differences between them of over 0.2 eV (0.61 on average) were 25% off, and 100% had the right sign. So rev-vdW-DF2 missed our pass mark (0.2 eV and 25%, with differences under 50% off and 85% right in sign). Trends between faces are barely tested. No measured case had a halogen, a precursor or a large ligand, or was on Mo or a compound.", "That check is of clean faces. Among spectators only two values were checked, water's binding among O on Ru and CO's barrier to burning among O on Rh (with 0.44 of a layer, against the measured 0.5), and the mean absolute error was 0.18 eV (20% of the mean size) in rev-vdW-DF2, 0.33 (37%) in r²SCAN+rVV10, 0.18 (21%) in optB88-vdW and 0.27 (30%) in RPBE. These are too few for a pass.", "A lower arrangement may exist. A fragment that is no step's reactant has seldom had such a start.", "Of 161 random states and tops on covered faces, a search twice as long from another seed found one lower by over 0.1 eV for 29 (18%), by 1.12 eV at most, and only a higher one for 25. It found one for 1 of the 2 that had none.", "In 14 random cases with no spin in the narrower cells, VASP's r²SCAN+rVV10 gave the saddles' heights over their two ends within 0.008 eV of this program's on average (1.0% of their mean size), and 0.04 eV at worst."], "search": "The learned potential PET-MAD relaxed 64 starts, and then 32 changes to the lowest. Another learned potential relaxed the lowest again. DFT relaxed 5 of the proposed structures.", "reaction": "CH3OH(g) → CH3OH*", "its_energy_eV": {"covered": {"rev-vdW-DF2": -0.8, "r²SCAN+rVV10": -0.93, "optB88-vdW": -0.85, "RPBE": -0.1, "range": "0.83 eV, 124% of their mean size (0.13 eV without RPBE)", "signs": "agree"}, "clean": {"rev-vdW-DF2": -1.02, "r²SCAN+rVV10": -1.19, "optB88-vdW": -1.04, "RPBE": -0.41}}, "rise_from_the_clean_face_eV": {"rev-vdW-DF2": 0.22, "r²SCAN+rVV10": 0.26, "optB88-vdW": 0.19, "RPBE": 0.31, "range": "0.12 eV, 49% of their mean size (0.07 eV without RPBE)", "signs": "agree"}, "in_rev-vdW-DF2": {"bonded": "O to 1 Ru", "bonded_on_the_clean_face": "O to 1 Ru", "bonds_to_the_slab_Å": {"O5–Ru(s)": [2.29]}, "own_bonds_Å": {"C1–H2": 1.1, "C1–H3": 1.1, "C1–H4": 1.11, "C1–O5": 1.44, "O5–H6": 1.0}, "bader_charge_e": -0.03, "bader_charges_e": {"C1": 0.45, "H2": 0.02, "H3": 0.03, "H4": 0.01, "O5": -1.06, "H6": 0.53}, "work_function_eV": {"the_layer_alone": 4.18, "with_it": 3.94}, "wavenumbers_cm-1": "60 71 113 145 176 244 583 966 1048 1118 1304 1399 1419 1435 2843 2963 3042 3141", "to_the_nearest_spectators_Å": ["O5–H(l) 2.57", "O5–C(l) 3.49", "H2–H(l) 3.58"], "structure_Å": "C1 0.00 0.00 2.64; H2 -0.85 -0.07 3.34; H3 0.92 0.20 3.20; H4 0.10 -0.95 2.09; O5 -0.20 1.10 1.74; H6 -0.95 0.86 1.12; Ru(s) 1.27 1.41 0.01; H(l) -1.67 3.20 1.57; C(l) 1.38 4.20 2.06; H(l) -4.30 -0.64 2.58"}, "run_times": ["a search for a fragment's layers with the learned potential PET-MAD (160 atoms): 4,257 s on 16 vCPUs (AMD EPYC).", "anneals by molecular dynamics, and relaxations with a learned potential, and not DFT (110 atoms): 30 s on one shared H100.", "relaxations with a learned potential, and not DFT, 2 runs (110 to 116 atoms): 2 s each on one shared H100.", "rev-vdW-DF2 relaxation of a slab in our DFT code, 10 runs (110 to 116 atoms): 142 to 833 s each on 16 vCPUs (AMD EPYC, Intel Xeon).", "rev-vdW-DF2 single point on a slab in our DFT code, with a search for lower electronic states, 5 runs (110 to 116 atoms): 41 to 1,417 s each on 16 vCPUs (AMD EPYC, Intel Xeon).", "a search for a fragment's poses with the learned potential PET-MAD (86 atoms): 232 s on 16 vCPUs (AMD EPYC).", "a search for a fragment's poses among spectators with the learned potential PET-MAD (116 atoms): 492 s on 16 vCPUs (Intel Xeon).", "r²SCAN+rVV10 single point on a slab in our DFT code, with a search for lower electronic states, 3 runs (110 to 116 atoms): 295 to 764 s each on 16 vCPUs (AMD EPYC, Intel Xeon).", "optB88-vdW single point on a slab in our DFT code, with a search for lower electronic states, 3 runs (110 to 116 atoms): 63 to 135 s each on 16 vCPUs (AMD EPYC, Intel Xeon).", "RPBE single point on a slab in our DFT code, with a search for lower electronic states, 3 runs (110 to 116 atoms): 45 to 70 s each on 16 vCPUs (AMD EPYC).", "rev-vdW-DF2 force constants of an adsorbate by finite differences in our DFT code (116 atoms): 1,585 s on 16 vCPUs (Intel Xeon)."]}